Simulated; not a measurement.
{"formula": "K2BaHg2Se4", "space_group": "C2/m", "property": "spin–orbit splittings at the band edges", "method": {"name": "r²SCAN with spin–orbit coupling", "program": "dft", "known_error": "In our tests on 11 semiconductors with no atom heavier than tellurium, r²SCAN's split-off energies were typically 5% under the measured ones (in Carrier and Wei, arXiv:cond-mat/0403409), while its gaps are usually too narrow, and its spin splittings have had only one test against measurement (Sakano et al., arXiv:1205.3005)."}, "notes": ["The bands, and so the gap, were made self-consistent with spin–orbit coupling, with no atom moved.", "The crystal has an inversion, which with time reversal keeps every level twofold, so no band's spins are split.", "Coordinates of k are in the reciprocal axes of the conventional cell.", "The remaining notes are on the crystal's structure and ground state.", "Without spin–orbit coupling, a narrow gap in r²SCAN+rVV10 of a compound of Sb, Te, Hg or Tl can be too wide as well as too narrow."], "values": {"r²SCAN_gap_without_the_coupling_eV": 1.05, "r²SCAN_gap_with_the_coupling_eV": 1.03, "valence_top_at": "near k = (1, 0.06, 0)", "conduction_bottom_at": "Γ", "valence_spin_splitting_meV": 0, "valence_spin_splitting_coefficient_α_eV_Å": 0, "conduction_spin_splitting_meV": 0, "conduction_spin_splitting_coefficient_α_eV_Å": 0}, "structure": {"cell": {"a": 16.826, "b": 4.409, "c": 8.045, "beta": 110.06}, "sites": [["K", "4i", 0.1263, 0, 0.5554], ["Ba", "2a", 0, 0, 0], ["Hg", "4i", 0.3306, 0, 0.0055], ["Se", "4i", 0.2129, 0, 0.2061], ["Se", "4i", 0.4724, 0, 0.2673]], "relaxed_in": "r²SCAN+rVV10", "starting_structure": "a calculated one from the Alexandria database"}, "ground_state": {"method": "r²SCAN+rVV10", "program": "dft", "energy_above_hull_meV_per_atom": 30, "magnetic_order": "none"}, "notes_on_the_results": {"notes": ["Without the coupling, neither edge is a threefold level that lies clear of the other bands, so no split-off energy is given."]}, "run_times": {"this_property": ["r²SCAN single point, 2 runs (9 atoms): 5 s (36 k-points) and 12 s (160 k-points) on 4 vCPUs (AMD EPYC).", "r²SCAN single point with band energies (9 atoms, 36 k-points, bands at 85 k-points): 8 s on 16 vCPUs (Intel Xeon).", "r²SCAN single point with band energies, 2 runs (9 atoms, 36 k-points): 5 s (bands at 15 k-points) and 7 s (bands at 36 k-points) on 4 vCPUs (AMD EPYC).", "r²SCAN+SOC single point with band energies (9 atoms, 36 k-points, with a search for the band edges over many further k-points): 13 s on 16 vCPUs (AMD EPYC).", "Together these used 7.5 vCPU-minutes."]}}